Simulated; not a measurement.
{"formula": "Y3Ru2Zn4", "space_group": "C2/m", "property": "electric field gradients and quadrupole couplings", "method": {"name": "r²SCAN", "program": "dft", "known_error": "In our tests on 74 crystals, 83 quadrupole couplings of various elements lay typically 10% from the measured ones, and within 25% four times in five, though small ones can be far off."}, "notes": ["The gradients are for atoms at rest. Vzz is the tensor's principal value of largest size. A coupling is the size of eQVzz/h, for the isotope's tabulated quadrupole moment Q (Stone, IAEA, INDC(NDS)-0833, 2021). A site's number counts its element's sites in the structure's order."], "caution": "Some of these results are doubtful; see the notes after them.", "values": {"sites": {"Y1": {"Vzz_1e21_V_per_m2": 4.5, "asymmetry": 0.43}, "Y2": {"Vzz_1e21_V_per_m2": -3.68, "asymmetry": 0.0}, "Ru": {"Vzz_1e21_V_per_m2": 6.55, "asymmetry": 0.09, "isotope": "101Ru", "quadrupole_coupling_size_MHz": 72.8, "highest_NQR_line_MHz": 21.8}, "Zn1": {"Vzz_1e21_V_per_m2": -5.13, "asymmetry": 0.65, "Vzz_axis": "along b", "isotope": "67Zn", "quadrupole_coupling_size_MHz": 15.1, "highest_NQR_line_MHz": 4.25}, "Zn2": {"Vzz_1e21_V_per_m2": 8.75, "asymmetry": 0.42, "Vzz_axis": "at 85° to its shortest bond (to Ru)", "isotope": "67Zn", "quadrupole_coupling_size_MHz": 25.8, "highest_NQR_line_MHz": 7.49}}}, "structure": {"cell": {"a": 9.747, "b": 4.55, "c": 8.352, "beta": 109.97}, "sites": [["Y", "2a", 0, 0, 0], ["Y", "4i", 0.3551, 0, 0.314], ["Ru", "4i", 0.3326, 0, 0.6554], ["Zn", "4i", 0.0821, 0, 0.4011], ["Zn", "4i", 0.2862, 0, 0.9319]], "relaxed_in": "r²SCAN", "starting_structure": "a calculated one from the Alexandria database"}, "ground_state": {"method": "r²SCAN", "program": "dft", "energy_above_hull_meV_per_atom": 80, "magnetic_order": "none"}, "notes_on_the_results": {"notes": ["At Y1, Y2 and Ru, a coarser mesh of k-points may change the gradient by up to a quarter, or by 0.04 × 10²¹ V/m² where it is small."]}, "run_times": {"this_property": ["r²SCAN single point with electric field gradients, 2 runs (9 atoms): 14 s (1,152 k-points) and 26 s (2,560 k-points) on 16 vCPUs (AMD EPYC)."]}}